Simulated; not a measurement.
{"fragment": "I", "formula": "I", "covered_by": "Si*, 16 in the cell, or 15.3 a nm²", "face": "δ-Ni₂Si(100)", "about": "Part of a network of reactions for the thermal atomic layer deposition of Ni2Si on itself. The slab was cut from the crystal at rev-vdW-DF2's lattice (a = 5.016, b = 3.715, c = 7.040 Å), and is 6.9 Å thick, with its lowest 44% of atoms held and Ni outermost. In rev-vdW-DF2 it had the lowest surface energy, by only 1 to 3%, of 57 endings of 9 low-index faces that aren't polar, each in its smallest cell, at chemical potentials midway between those of the film's equilibria with its two neighbouring solids. In rev-vdW-DF2's tests of this slab with Cl, CO and an adatom, a finer k-mesh than the energies' moved an energy of adsorption by up to 0.007 eV (0.5%), a wider cell (where the site was the same) by 0.009 eV (0.7%), and more held layers by 0.07 eV (5.0%), where the percentages are of those energies' mean size. The film is taken to be this form of the crystal, though it may grow in another, or be amorphous.", "method": "Plane-wave PAW DFT in our DFT code. rev-vdW-DF2 made the structures and vibrations, from starts that learned potentials proposed, and r²SCAN+rVV10, optB88-vdW and RPBE are single points on those structures. optB88-vdW is close kin to rev-vdW-DF2, so their agreement shows little. RPBE has no dispersion, so it binds large fragments too weakly, to the slab and to each other. A star marks what is adsorbed. Energies are electronic, with no zero-point energy unless they say so. PET-MAD ran with D3 dispersion. The slab is Ni48Si24, with its lowest 32 atoms held, in a cell of 1.05 nm² by 25 Å, with a dipole correction. Its k-mesh is 2×2 shifted for structures and 3×3 for energies, which are extrapolated from a Gaussian smearing of 0.2 eV. Each energy had a search for lower electronic states. rev-vdW-DF2's also tested for a magnet, and the other methods have spin only where it found one. In a bond or a structure the slab's atoms are marked (s) and the layer's (l), and z is from the slab's highest atom under the layer alone. Atoms count as bonded within 1.22 times the sum of their covalent radii plus 0.1 Å, and hollows of different stacking aren't told apart. Wavenumbers are with the slab held still, so by the reduced mass the stretch of a bond to one of its atoms is too low, by up to about half where that atom is much the lighter. The layer is held still too, so the stretch of a heavy atom's bond to one of its light atoms can be several times too low. The layer serves as the surface. Its atoms stay near their places in the lowest arrangement found in which all touch the slab, and none of the slab's moves by over about 1.8 Å. Each energy is taken against that layer alone. Whatever the equation names is added to the whole layer. Whether such a layer would form, or last at a process's temperature, isn't tested here.", "the_layer_alone_in_rev-vdW-DF2": {"copies_by_their_bonds": {"Si to 3 Ni and 2 Si": 5, "Si to 1 Ni": 4, "Si to 2 Ni": 3, "Si to 2 Ni and 1 Si": 2, "Si to 3 Ni and 3 Si": 1, "Si to 3 Ni": 1}, "contacts_of_bonding_length_between_copies": {"Si–Si": 23}}, "known_errors": ["Against 9 binding energies of H, O and small molecules on Ru, Rh and Ir, derived from measurements, the mean absolute error was 0.33 eV (29% of the mean size) in rev-vdW-DF2, 0.49 (43%) in r²SCAN+rVV10, 0.33 (29%) in optB88-vdW and 0.29 (25%) in RPBE. In rev-vdW-DF2, all of them were too strong. RPBE's error is mostly that of NH₃ and two alkanes, which it binds too weakly or not at all. In rev-vdW-DF2, 7 differences between them of over 0.2 eV (0.61 on average) were 25% off, and 100% had the right sign. So rev-vdW-DF2 missed our pass mark (0.2 eV and 25%, with differences under 50% off and 85% right in sign). Trends between faces are barely tested. No measured case had a halogen, a precursor or a large ligand, or was on Mo or a compound.", "That check is of clean faces. Among spectators only two values were checked, water's binding among O on Ru and CO's barrier to burning among O on Rh (with 0.44 of a layer, against the measured 0.5), and the mean absolute error was 0.18 eV (20% of the mean size) in rev-vdW-DF2, 0.33 (37%) in r²SCAN+rVV10, 0.18 (21%) in optB88-vdW and 0.27 (30%) in RPBE. These are too few for a pass.", "A lower arrangement may exist. A fragment that is no step's reactant has seldom had such a start.", "Of 161 random states and tops on covered faces, a search twice as long from another seed found one lower by over 0.1 eV for 29 (18%), by 1.12 eV at most, and only a higher one for 25. It found one for 1 of the 2 that had none.", "In 14 random cases with no spin in the narrower cells, VASP's r²SCAN+rVV10 gave the saddles' heights over their two ends within 0.008 eV of this program's on average (1.0% of their mean size), and 0.04 eV at worst."], "search": "The learned potential PET-MAD relaxed 32 starts. Another learned potential relaxed the lowest again, with more starts. DFT relaxed 2 of the proposed structures.", "reaction": "I(g) → I*", "its_energy_eV": {"covered": {"rev-vdW-DF2": -2.55, "r²SCAN+rVV10": -2.5, "optB88-vdW": -2.57, "RPBE": -1.99, "range": "0.58 eV, 24% of their mean size (0.07 eV without RPBE)", "signs": "agree"}, "clean": {"rev-vdW-DF2": -3.11, "r²SCAN+rVV10": -3.24, "optB88-vdW": -3.06, "RPBE": -2.54}}, "rise_from_the_clean_face_eV": {"rev-vdW-DF2": 0.56, "r²SCAN+rVV10": 0.74, "optB88-vdW": 0.49, "RPBE": 0.55, "range": "0.25 eV, 43% of their mean size (0.25 eV without RPBE)", "signs": "agree"}, "in_rev-vdW-DF2": {"bonded": "I to 1 Si", "bonded_on_the_clean_face": "I to 2 Ni", "bonds_to_the_slab_Å": {"I1–Si(l)": [2.57]}, "bader_charge_e": -0.43, "work_function_eV": {"the_layer_alone": 4.84, "with_it": 5.06}, "structure_Å": "I1 0.00 0.00 3.79; Si(l) -1.49 -0.73 1.83"}, "run_times": ["a search for a fragment's layers with the learned potential PET-MAD (97 atoms): 3,870 s on 16 vCPUs (AMD EPYC).", "anneals by molecular dynamics, and relaxations with a learned potential, and not DFT (88 atoms): 92 s on one shared H100.", "relaxations with a learned potential, and not DFT, 2 runs (88 to 89 atoms): 1 to 9 s each on one shared H100.", "rev-vdW-DF2 relaxation of a slab in our DFT code, 7 runs (88 to 89 atoms): 44 to 161 s each on 16 vCPUs (AMD EPYC, Intel Xeon).", "rev-vdW-DF2 single point on a slab in our DFT code, with a search for lower electronic states, 4 runs (88 to 89 atoms): 24 to 1,283 s each on 16 vCPUs (AMD EPYC, Intel Xeon).", "a search for a fragment's poses with the learned potential PET-MAD (89 atoms): 72 s on 16 vCPUs (AMD EPYC).", "r²SCAN+rVV10 single point on a slab in our DFT code, with a search for lower electronic states, 2 runs (88 to 89 atoms): 180 to 496 s each on 16 vCPUs (AMD EPYC, Intel Xeon).", "optB88-vdW single point on a slab in our DFT code, with a search for lower electronic states, 2 runs (88 to 89 atoms): 46 to 55 s each on 16 vCPUs (AMD EPYC).", "RPBE single point on a slab in our DFT code, with a search for lower electronic states, 2 runs (88 to 89 atoms): 42 to 141 s each on 16 vCPUs (AMD EPYC, Intel Xeon).", "rev-vdW-DF2 force constants of an adsorbate by finite differences in our DFT code (89 atoms): 97 s on 16 vCPUs (AMD EPYC)."]}